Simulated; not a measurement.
{"formula": "C12H8CuN8NiO4", "space_group": "C2/c", "property": "band gap", "method": {"name": "HSE06, without phonons or spin–orbit coupling", "program": "dft", "known_error": "In our tests on 44 magnetic insulators of 3d metals, HSE06 missed the measured gap, mostly an edge of absorption, by 0.7 eV on average, and was usually too wide."}, "notes": ["The least direct gap is taken within one spin.", "HSE06's band edges were sought on its k-mesh, at points where the ground state's bands lie at or near their edges, and where its own levels pointed to a narrower gap. So a place that symmetry doesn't fix is usually taken from those bands, and is only rough.", "Excitations within a partly filled d shell can absorb light far below this gap.", "Coordinates of k are in the reciprocal axes of the conventional cell.", "The remaining notes are on the crystal's structure and ground state.", "r²SCAN makes azides too stable beside N₂. So an azide can seem stable though the real one would release energy by giving off N₂.", "r²SCAN binds monovalent Cu in oxides too weakly against divalent Cu and the metal, by about 0.1 eV for each Cu atom in our test against measurement. So it makes Cu₂O unstable against CuO and Cu, though the real one is stable.", "r²SCAN+rVV10 can choose the wrong magnetic order, or give one to a crystal that really has none."], "caution": "The crystal's structure or ground state is in some doubt; see the notes after the results.", "structure": {"cell": {"a": 12.53, "b": 13.33, "c": 10.387, "beta": 105.84}, "sites": [["Cu", "4a", 0, 0, 0], ["Ni", "4e", 0, 0.1445, 0.25], ["C", "8f", 0.1335, 0.3385, 0.3065], ["C", "8f", 0.1379, 0.0434, 0.817], ["C", "8f", 0.1929, 0.223, 0.1765], ["C", "8f", 0.2113, 0.4082, 0.2914], ["C", "8f", 0.2191, 0.1167, 0.7876], ["C", "8f", 0.2266, 0.2123, 0.8423], ["O", "8f", 0.1043, 0.0647, 0.9178], ["O", "8f", 0.1109, 0.0309, 0.2407], ["N", "8f", 0.0269, 0.2772, 0.5823], ["N", "8f", 0.037, 0.207, 0.5229], ["N", "8f", 0.0492, 0.1346, 0.4584], ["N", "8f", 0.1222, 0.248, 0.2475], ["H", "8f", 0.0772, 0.3556, 0.3662], ["H", "8f", 0.1702, 0.2358, 0.8986], ["H", "8f", 0.1824, 0.1492, 0.1317], ["H", "8f", 0.2165, 0.481, 0.339]], "relaxed_in": "r²SCAN+rVV10", "starting_structure": "a measured one from the Crystallography Open Database"}, "values": {"band_gap_eV": 3.15, "gap_type": "between opposite spins", "valence_top_at": "near k = (0.48, 0, −0.33)", "conduction_bottom_at": "Γ", "least_direct_gap_eV": 3.44, "least_direct_gap_at": "Γ"}, "ground_state": {"method": "r²SCAN+rVV10", "program": "dft", "energy_above_hull_meV_per_atom": 295, "band_gap_eV": 1.34, "magnetic_order": "ferromagnetic", "kind_of_order_is_decided_in_this_method": false}, "notes_on_the_results": {"notes": ["The valence top is in the majority spin, and the conduction bottom in the other.", "At their nearest, the two edges' k-points lie 0.28 Å⁻¹ apart.", "The remaining notes are on the crystal's structure and ground state.", "The magnetic order is undecided, since the lowest states are too close to rank with confidence."]}, "run_times": {"this_property": ["HSE06 single point with band energies (68 atoms, 12 k-points, bands at 4 k-points, spin-polarised): 16 min on 32 vCPUs (AMD EPYC)."]}}